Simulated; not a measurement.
{"formula": "ZrB12", "space_group": "Fm-3m", "property": "the elastic constants, and the bulk, shear and Young's moduli", "method": {"name": "small strains, starting from the crystal as relaxed in r²SCAN", "program": "our DFT code", "run_in": "r²SCAN", "as_run": ["Our DFT code strained the relaxed crystal, in r²SCAN."], "in_general": "The cell is strained slightly along each independent direction, its atoms are relaxed, and the elastic constants are read from the stresses, in the ground state's own method and magnetic order. The moduli are Hill's means for a dense polycrystal at 0 K. They say how a perfect crystal gives at first, and nothing of when it yields or breaks. Our DFT code, VASP or ABINIT gives the forces and stresses, and our own scripts fit the constants to them. Outside our DFT code they also relax the atoms, and they correct VASP's stress for its cutoff."}, "notes": ["Our DFT code strained the relaxed crystal, in r²SCAN."], "values": {"bulk_modulus_in_GPa": 239, "shear_modulus_in_GPa": 217, "Young's_modulus_in_GPa": 500}, "structure": {"cell": {"a": 7.393}, "sites": [["Zr", "4a", 0, 0, 0], ["B", "48i", 0.5, 0.1696, 0.1696]], "relaxed_in": "r²SCAN", "starting_structure": "a measured one from the Crystallography Open Database"}, "notes_on_the_results": {"notes": ["Elastic constants in GPa (atoms relaxed under strains of about 2%): C₁₁ = 450, C₁₂ = 134, C₄₄ = 268.", "A polycrystal, by Hill's mean: bulk modulus 239 GPa, shear modulus 217 GPa, Young's modulus 500 GPa, Poisson's ratio 0.15."]}, "run_times": {"this_calculation": ["Our DFT code, r²SCAN relaxation in a fixed cell for the elastic constants (13 atoms, 13×13×13 k-mesh, 3 steps): 30 s on 16 vCPUs (Intel Xeon).", "Our DFT code, r²SCAN relaxation in a fixed cell for the elastic constants (13 atoms, 13×13×13 k-mesh, 5 steps): 1.7 min on 4 vCPUs (AMD EPYC).", "Together these used 15 vCPU-minutes."]}}